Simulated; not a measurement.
{"material": "amorphous Ge₁₃Se₅₇S₃₀", "family": "infrared chalcogenide glasses", "design": {"base": "Se", "second": "S", "second_percent": 30, "third": "Ge", "third_percent": 13, "fourth": null, "fourth_percent": 0}, "nominal_atomic_percent": {"Ge": 13.0, "S": 30.0, "Se": 57.0}, "method": "One cell of this glass, which learned potentials quenched from the melt and DFT then relaxed. One cell's values scatter about the glass's. The melts were cooled under a load, which was chosen to bring six trial glasses near their measured densities. So fast a quench leaves more disorder than a real glass has, and the composition may really crystallise or unmix. VASP then calculated the cells in r²SCAN+rVV10 at one k-point, without spin. A cell counts as relaxed if no force is over 0.15 eV/Å. A learned potential proposes how the ions follow a strain or a field, and directions in which it slides are pinned. That can leave one cell's modulus a fifth too high. The moduli are Voigt's averages, an upper bound. Neighbours are counted within 0.4 Å of the sum of their covalent radii but not across four-membered rings, and their means are over the atoms. The mean bond length averages each kind of bond's median. The formation energy is from the elements' crystals and molecules, whose runs had their own cutoff and k-meshes, with no correction. The electrons' responses are plain r²SCAN's. The spectrum is of independent electrons on a finer mesh, with the empty bands raised by HSE06's shift. Tauc's line is fitted where α is 100,000 to 400,000 per cm. The index is at 1550 nm, from that spectrum alone. The index leaves out the defects' absorption, below the Tauc gap or under 0.25 eV in r²SCAN. A nearly gapless cell's index can be a fifth from the others'.", "check_against_measurements": {"summary": "Against measurements on chalcogenide films and glasses, this method's mean error, and its root-mean-square error in a change, were: density 3% low and 4% (32 cases, and 1 with no value); Young's modulus 14% low and 20% (32 cases); index 7% high and 11% (18 cases); dielectric constant κ 4% high and 24% (8 cases, and 2 with no value); Tauc gap 22% low and 29% (27 cases). Over amorphous materials of all sorts, they were 1% high and 2% for 50 bond lengths, and 1% high and 13% for 53 coordination numbers. Between like materials the Tauc gap did no better than predicting no change. There were too few cases to judge dielectric constant κ. No formation energy or thermal conductivity was compared.", "properties": {"density": {"bar": "met", "least_change_taken_as_resolved": "10%"}, "Young's modulus": {"bar": "missed, with an error in a change of 20%, against a bar of 13% and 44% for predicting no change", "least_change_taken_as_resolved": "22%"}, "refractive index": {"bar": "missed, with an error in a change of 11%, against a bar of 3.5% and 22% for predicting no change", "least_change_taken_as_resolved": "13%"}, "mean bond length": {"bar": "missed, with an error in a change of 2.7% among films, against a bar of 2% and 22% for predicting no change", "least_change_taken_as_resolved": "4%"}, "mean coordination number": {"bar": "missed, with an error in a change of 13% (15% among films), against a bar of 10% and 69% for predicting no change", "least_change_taken_as_resolved": "17%"}}, "failed": {"Tauc gap, between like materials": "an error in a change of 29%, against a bar of 9% and 24% for predicting no change"}}, "atoms_in_the_cell": {"Ge": 13, "S": 30, "Se": 57}, "density_g_per_cm3": 3.703, "youngs_modulus_gpa": 14.639, "mean_coordination": 2.26, "mean_bond_length_angstrom": 2.294, "formation_energy_ev_per_atom": -0.036, "bulk_modulus_gpa": 11.108, "shear_modulus_gpa": 5.717, "failures": [], "structure_from_the_learned_potential": {"cubic_cell_side_angstrom": 14.339, "positions_angstrom": {"Ge": [[8.174, 4.212, 13.711], [12.678, 2.032, 9.1], [11.761, 6.786, 3.308], [8.072, 4.872, 5.787], [0.815, 11.323, 10.532], [6.644, 1.307, 12.663], [14.041, 4.469, 8.093], [4.595, 1.439, 1.456], [6.757, 6.782, 8.248], [3.932, 9.361, 2.988], [9.711, 2.328, 11.18], [12.73, 12.864, 8.919], [7.191, 3.46, 2.722]], "S": [[6.271, 4.893, 7.137], [8.817, 2.613, 9.152], [9.818, 11.876, 2.419], [5.121, 3.578, 1.863], [13.552, 7.876, 0.566], [6.331, 3.516, 12.662], [14.081, 13.264, 10.651], [10.696, 12.302, 9.695], [11.795, 1.497, 11.074], [8.782, 0.708, 12.374], [8.99, 2.861, 5.57], [11.893, 3.835, 8.052], [12.189, 5.198, 4.862], [9.912, 4.241, 12.3], [2.826, 4.11, 6.636], [2.477, 13.945, 6.014], [11.123, 5.703, 1.463], [2.629, 11.291, 11.847], [11.099, 10.195, 12.991], [12.511, 0.353, 7.649], [0.222, 5.391, 12.629], [0.041, 4.448, 1.322], [2.954, 7.522, 2.146], [7.735, 6.094, 10.16], [13.815, 9.628, 11.085], [1.396, 11.126, 8.372], [3.6, 5.922, 11.482], [3.437, 0.113, 11.663], [11.031, 0.644, 2.492], [12.15, 7.508, 8.538]], "Se": [[3.313, 9.542, 5.299], [6.42, 0.679, 7.502], [0.555, 2.769, 9.508], [1.193, 8.254, 11.333], [5.418, 0.519, 10.785], [8.222, 8.063, 6.917], [9.178, 10.003, 14.031], [7.791, 12.404, 3.096], [9.693, 6.233, 6.808], [11.984, 3.275, 3.781], [13.724, 8.08, 2.789], [10.03, 10.504, 8.587], [7.998, 6.443, 0.212], [7.068, 10.548, 4.355], [4.81, 11.79, 8.335], [14.198, 6.816, 8.74], [12.5, 11.341, 14.231], [1.036, 11.407, 2.145], [5.816, 7.109, 14.033], [14.171, 2.927, 2.801], [11.375, 13.379, 13.601], [2.415, 1.382, 0.506], [11.629, 9.824, 5.089], [8.602, 0.491, 8.532], [2.165, 9.504, 13.091], [7.925, 11.588, 12.737], [5.977, 10.074, 9.366], [3.32, 11.182, 1.597], [11.289, 13.077, 3.567], [0.746, 4.381, 5.924], [10.119, 8.421, 3.839], [4.854, 0.135, 3.447], [2.783, 2.01, 12.6], [8.818, 2.798, 1.142], [5.842, 10.718, 13.252], [5.892, 8.605, 12.215], [9.2, 7.68, 10.73], [3.013, 5.7, 8.163], [3.647, 1.24, 5.179], [3.932, 4.355, 9.983], [6.278, 9.059, 2.727], [3.205, 6.242, 3.923], [6.222, 12.855, 6.72], [0.468, 13.936, 5.053], [4.81, 8.102, 8.546], [0.865, 13.66, 2.778], [6.135, 0.074, 0.281], [7.53, 5.633, 3.608], [11.329, 6.81, 10.552], [13.755, 3.637, 13.602], [10.269, 11.261, 6.332], [12.31, 0.601, 0.655], [13.659, 11.09, 7.605], [2.417, 5.298, 13.207], [7.281, 1.866, 4.503], [11.4, 7.513, 0.195], [1.973, 7.583, 5.415]]}}, "structure_relaxed_by_dft": {"cubic_cell_side_angstrom": 14.217, "positions_angstrom": {"Ge": [[8.1, 4.105, 13.565], [12.509, 2.015, 8.994], [11.437, 6.619, 3.34], [8.031, 4.851, 5.793], [0.968, 11.17, 9.764], [6.664, 1.124, 12.658], [13.834, 4.534, 8.118], [4.573, 1.372, 1.574], [6.623, 6.673, 8.238], [4.004, 9.372, 2.912], [9.705, 2.146, 11.186], [12.652, 12.798, 8.485], [7.169, 3.411, 2.737]], "S": [[6.132, 4.861, 7.006], [8.836, 2.345, 9.128], [9.648, 11.862, 2.145], [5.076, 3.525, 1.901], [13.451, 7.856, 0.795], [6.279, 3.329, 12.523], [0.139, 13.261, 9.838], [10.814, 12.129, 9.608], [11.837, 1.44, 11.049], [8.825, 0.541, 12.44], [8.968, 2.834, 5.624], [11.67, 3.935, 8.229], [11.813, 5.019, 4.909], [9.863, 4.134, 12.182], [2.573, 4.211, 6.476], [2.683, 14.133, 6.329], [11.023, 5.589, 1.391], [2.915, 10.924, 10.829], [11.046, 10.059, 12.831], [12.046, 0.476, 7.438], [0.103, 5.328, 12.578], [0.121, 4.4, 1.416], [2.72, 7.702, 2.103], [7.595, 5.896, 10.118], [13.636, 9.86, 10.746], [1.256, 10.832, 7.564], [3.454, 5.918, 11.28], [3.431, 14.145, 11.784], [11.209, 0.576, 2.093], [12.054, 7.492, 8.556]], "Se": [[3.805, 9.408, 5.29], [6.37, 0.603, 7.501], [0.576, 2.634, 9.197], [0.793, 8.563, 11.891], [5.407, 0.256, 10.834], [8.082, 8.071, 7.018], [9.077, 9.859, 13.794], [7.687, 12.317, 3.045], [9.595, 6.277, 6.844], [11.826, 3.135, 3.728], [13.42, 7.963, 3.032], [9.952, 10.415, 8.479], [7.867, 6.332, 0.203], [7.114, 10.336, 4.192], [4.809, 11.633, 8.197], [14.066, 6.787, 8.96], [12.492, 11.071, 14.13], [1.063, 11.392, 2.631], [5.649, 6.942, 13.987], [14.082, 2.908, 2.924], [12.26, 13.242, 13.145], [2.38, 1.234, 0.661], [11.259, 9.821, 4.825], [8.451, 0.209, 8.659], [2.088, 10.277, 12.798], [7.755, 11.408, 12.491], [6.053, 9.978, 9.253], [3.261, 11.316, 1.749], [11.193, 12.94, 3.306], [0.472, 4.655, 5.871], [9.751, 8.259, 3.767], [4.815, 0.125, 3.603], [2.724, 1.848, 12.629], [8.75, 2.708, 1.132], [5.705, 10.565, 13.147], [5.564, 8.419, 12.149], [8.904, 7.587, 10.748], [2.942, 5.685, 8.098], [3.811, 1.468, 5.296], [3.873, 4.289, 9.846], [6.303, 8.991, 2.43], [2.943, 6.313, 3.814], [6.188, 12.728, 6.568], [0.628, 14.1, 5.519], [4.725, 8.06, 8.612], [0.8, 13.651, 3.235], [6.108, 14.183, 0.431], [7.526, 5.593, 3.591], [11.113, 6.942, 10.572], [13.69, 3.535, 13.598], [9.9, 11.177, 6.198], [12.901, 0.405, 0.678], [13.299, 10.933, 7.104], [2.328, 5.328, 13.038], [7.281, 1.838, 4.538], [11.363, 7.445, 0.215], [2.09, 7.776, 5.441]]}}, "run_times": ["melt and quench on a learned NEP in LAMMPS, and an anneal on PET-MAD-S 1.6, 6 runs (100 atoms): 943 to 1,078 s each on 4 vCPUs (AMD EPYC).", "r²SCAN+rVV10 relaxation in VASP, 6 runs (100 atoms): 916 to 2,872 s each on 16 vCPUs (AMD EPYC, Intel Xeon).", "r²SCAN response to a field in VASP, 4 runs (100 atoms): 2,133 to 2,995 s each on 16 vCPUs (AMD EPYC, Intel Xeon).", "r²SCAN+rVV10 force constants in VASP, 4 runs (100 atoms): 514 to 1,040 s each on 16 vCPUs (AMD EPYC, Intel Xeon).", "r²SCAN+rVV10 elastic constants in VASP, 6 runs (100 atoms): 970 to 1,637 s each on 16 vCPUs (AMD EPYC, Intel Xeon).", "HSE06 levels in VASP, 4 runs (100 atoms): 155 to 253 s each on 16 vCPUs (AMD EPYC, Intel Xeon).", "r²SCAN optical spectrum in VASP, 4 runs (100 atoms): 461 to 1,306 s each on 16 vCPUs (AMD EPYC, Intel Xeon)."]}